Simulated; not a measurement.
{"formula": "CdBeSe2", "space_group": "Pna2_1", "property": "point defect", "of": {"defect": "Se on Cd's site"}, "method": {"name": "r²SCAN supercell at one k-point, searched from several starting structures in PBEsol, corrected for its size, and set against HSE06's band edges", "program": "VASP 6.6.1, with our DFT code for the band edges and the permittivity, and pydefect 0.10.1 for the correction"}, "notes": ["Charges from +4 to −2 were calculated, in a supercell of 64 atoms whose images lie 12.4 Å apart. There, at one mean-value k-point, away from Γ, VASP relaxed 26 defect structures with PBEsol, and then, with r²SCAN, the best at each charge that the defect held. A relaxation stops, often at its first step in the second functional, once it is predicted to gain under 4 meV more in the first or 8 meV in the second, and that gain is counted. One that runs out of steps may have up to 50 meV left. The size correction (after Kumagai and Oba) uses a static permittivity of 9.0 to 9.7 by axis.", "The remaining notes are on the crystal's structure and ground state.", "The gap in r²SCAN is typically 20 to 30% too narrow, by our tests."], "caution": "Some of these results are doubtful; see the notes after them.", "structure": {"cell": {"a": 6.785, "b": 8.032, "c": 6.525}, "sites": [["Cd", "4a", 0.0887, 0.1227, 0], ["Be", "4a", 0.0719, 0.6258, 0.0014], ["Se", "4a", 0.0534, 0.5982, 0.6575], ["Se", "4a", 0.109, 0.1518, 0.5961]], "relaxed_in": "r²SCAN", "starting_structure": "a calculated one from the Alexandria database"}, "values": {"host_band_gap_eV": 2.81, "stable_charges": [2, 1, 0, -1, -2], "transition_levels": [{"charges": "+2/+1", "above_valence_band_eV": 0.15, "below_conduction_band_eV": 2.67}, {"charges": "+1/0", "above_valence_band_eV": 0.6, "below_conduction_band_eV": 2.21}, {"charges": "0/-1", "above_valence_band_eV": 1.8, "below_conduction_band_eV": 1.02}, {"charges": "-1/-2", "above_valence_band_eV": 1.84, "below_conduction_band_eV": 0.98}], "formation_energy_with_fermi_level_at_valence_band_top_eV": {"+2": 0.73, "+1": 0.88, "0": 1.49, "-1": 3.28, "-2": 5.12}, "formation_energy_with_fermi_level_in_mid_gap_eV": 1.49, "growth_for_these_energies": {"favours_the_defect": "most", "chemical_potentials_from_elements_at_0_K_eV": {"Se": 0.0, "Cd": -1.53}, "in_equilibrium_with": ["the phases into which the crystal would decompose, in its place", "elemental Se", "solid CdSe from the Materials Project"]}, "opposite_growth": {"chemical_potentials_from_elements_at_0_K_eV": {"Se": -1.53, "Cd": 0.0}, "in_equilibrium_with": ["the phases into which the crystal would decompose, in its place", "elemental Cd", "solid CdSe from the Materials Project"], "adds_to_formation_energy_eV": 3.06}, "unpaired_electrons": {"+2": 0, "+1": 1, "0": 0, "-1": 1, "-2": 0}, "capture_of_a_carrier": {"charge_before": -1, "captures": "hole", "zero_phonon_line_eV": 1.8, "relaxation_energy_eV": 0.83, "mean_phonon_energy_meV": 20, "huang_rhys_factor": 41.0, "classical_barrier_to_nonradiative_capture_eV": 0.29, "emission_peak_if_radiative_eV": 0.97, "emission_width_at_300_K_eV": 0.5}}, "ground_state": {"method": "r²SCAN", "program": "our DFT code", "energy_above_hull_meV_per_atom": 26, "magnetic_order": "none"}, "notes_on_the_results": {"notes": ["Aligned by the mean electrostatic potential, HSE06's valence-band top lies 0.30 eV below r²SCAN's, and its conduction-band bottom 0.13 eV above r²SCAN's, whose gap is 2.38 eV with the supercell's settings. Unless it is said below, a deep level stays put while those edges move, so its depth changes by that edge's shift.", "At a charge of +2, it has 4 Se at 2.51 to 2.77 Å, where Cd had 4 Se at 2.65 Å. At a charge of +1, with one unpaired electron and 80% of the atoms' spin on two Se, it has 3 Se at 2.46 to 2.76 Å, where Cd had 4 Se at 2.65 Å (of which 1 Se is now 3.13 Å away), and lies 0.4 Å off the site. At a charge of 0, it has 3 Se at 2.52 to 2.62 Å, where Cd had 4 Se at 2.65 Å (of which 1 Se is now 3.52 Å away), and lies 0.9 Å off the site. At a charge of −1, with one unpaired electron and 54% of the atoms' spin on one Se, it has 2 Se at 2.56 Å and 1 Cd at 2.81 Å, where Cd had 4 Se at 2.65 Å (of which 2 Se are now 3.11 to 3.61 Å away), and lies 1.2 Å off the site. At a charge of −2, it has 1 Be at 2.14 Å and 2 Se at 2.52 to 2.61 Å, where Cd had 4 Se at 2.65 Å (of which 2 Se are now 3.43 to 3.52 Å away), and lies 1.2 Å off the site, and one Be atom has moved 0.8 Å towards the defect's site.", "These energies put the crystal 26 meV per atom above its competing phases of other formulas, which is within the functional's error, so it is taken as level with them, which narrows the chemical potentials' range or fixes them.", "At a charge of −1 the defect can capture a hole from the valence-band top, which frees 1.80 eV. The atoms then move, by 7.2 amu^½ Å in mass-weighted distance, and give 0.83 eV to phonons, so the emission peaks at 0.97 eV. Of that relaxation, 0.09 eV is the correction for the cell's size, mostly for the ions' polarisation beyond it. The motion and its forces are only those within the cell. By the forces that set off that motion, the phonons' mean energy is 20 meV, and so the Huang–Rhys factor is 41. That makes the band 0.30 eV wide at half its height in the cold, and 0.50 eV at 300 K. The two states' parabolas cross 0.29 eV up, which is the classical barrier to capture without light. Any error in HSE06's gap passes into these energies. Stiff modes rule the phonons' mean energy, so the Huang–Rhys factor is a lower bound. In our tests in GaN, this method's emission peaks were 0.15 to 0.9 eV too low.", "That near the valence-band top, and at so high a charge, (+2/+1) may not lie in the gap at all, given the error of the correction for the cell's size.", "With the Fermi level less than 0.25 eV below the conduction-band bottom its energy is below zero, so it would form until it had pushed the Fermi level back.", "The level (+2/+1) lies inside r²SCAN's own valence band, and would leave the gap if it moved with that edge to HSE06's. The charge −1 is stable by only 0.02 eV, which is within this method's error, so it may not be stable at all. Only the nearest neighbours are listed, so longer bonds may be left out. HSE06 often makes so wide a gap too narrow, by a few tenths of an eV or, in the widest, by over 2 eV, so levels may lie further from one edge or both than is given, and one just inside the true gap may be missed. The edges' error also passes into the formation energies of charged states, and of those with a shallow or localised carrier."], "on_the_method": {"known_error": "This sort of defect wasn't checked systematically, but donors' levels deeper than 0.1 eV were 0.4 eV from measured ones on average, and anion vacancies' 0.6 eV; formation energies were 0.5 eV off for Schottky and Frenkel pairs, nearly all in halides, and a like calculation of neutral oxygen vacancies was 0.8 eV off."}}, "run_times": {"this_property": ["Our DFT code, r²SCAN single point (16 atoms, 36 k-points): 16 s on 4 vCPUs (AMD EPYC).", "Our DFT code, HSE06 single point (16 atoms, 36 k-points): 1.8 min on 16 vCPUs (AMD EPYC).", "Our DFT code, r²SCAN single point with band energies (16 atoms, 54 k-points, bands at 4 k-points): 22 s on 4 vCPUs (AMD EPYC).", "Our DFT code, r²SCAN DFPT Γ-point phonons, permittivity and Born charges with their ground state (16 atoms, 48 k-points, further k-points of its own for the field's response): 2.9 min on 16 vCPUs (AMD EPYC).", "pydefect, finite-size charge corrections, 26 runs: 1 to 2 s each on 4 vCPUs (AMD EPYC), summing to 51 s.", "Its runs, timed or not, include those on the perfect crystal, and any on an element, but not those behind its hull of competing phases."]}}